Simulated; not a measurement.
{"material": "amorphous Al₀.₆Hf₀.₄O₁.₂₄N₀.₃₁ on GaN", "family": "amorphous insulators on GaN and silicon carbide", "design": {"channel": "GaN", "host": "Al", "guest": "Hf", "share": 0.4, "nitrogen": 0.2}, "what": "one periodic stack of amorphous Al₀.₆Hf₀.₄O₁.₂₄N₀.₃₁ and GaN(0001), with two interfaces", "formula": "Al28Ga120Hf19H18N136O65", "method": "Quenched from the melt with the learned potential PET-MAD, and partly relaxed in r²SCAN with the channel's inner planes held. The barriers use this stack's line-up, HSE06 edges for the channel, and dielectric-dependent PBE0 edges for the vibrating glass. The channel is two mirrored halves, whose backs are capped with hydrogen and face each other across a gap.", "check_against_measurements": {"summary": "Barriers for holes were compared with 18 photoemission values from three groups, mostly of simple oxides on GaN. A change of insulator within one group's values was 0.63 eV off, against 1.03 eV for predicting no change, but among the metal oxides alone it was hardly better than predicting no change. Barriers for electrons failed the same check (1.6 eV off, no better than no change), and oxynitrides, the interface's own dipole and the other properties are unchecked.", "properties": {"barrier for holes": {"bar": "missed, with an error in a change of 0.63 eV, where 0.5 was allowed and predicting no change gives 1.03", "least_change_taken_as_resolved": "0.65 eV"}}, "failed": {"barrier for electrons": "an error in a change of 1.63 eV, against a bar of 0.50 and 1.60 for predicting no change"}}, "known_limit": "Against 12 measured cases on GaN and SiC, ten of this method's conduction edges were within about 0.8 eV, as often high as low. MgO's was about 3 eV too low, and that of an oxide of Al and Ti 1.5 eV too high. So a change in the barrier for electrons between insulators was no better than predicting none.", "caveats": ["By our own rule, a cell is partly crystallised if its cations' strongest Bragg peak is over half a perfect crystal's. Glassy ones have 0.15 to 0.4 of it, and some lie between.", "The hybrid's gaps of these glasses can miss those of real films by about 2 eV either way. Silica's is 9.9 eV against a measured 8.9 (Afanas'ev and Stesmans, 2000), and MgO's barriers on GaN are 2.3 eV for holes and 0.1 for electrons, against a measured 1.2 and 2.8 (Supardan and colleagues, 2019)."], "against_photoemission": "This very pair wasn't compared. In the check's Al₂O₃ on GaN, the insulator's conduction edge over the channel's valence edge is 0.13 eV above the median of 3 series of measurements (whose values span 0.8 eV), and the barrier for holes is within 0.1 eV of the median of 2 series of measurements (whose values span 0.8 eV). In the check's Al₀.₆₄Ti₀.₃₆O₁.₆₈ on GaN, the insulator's conduction edge over the channel's valence edge is 1.55 eV above one group's measured value, and the barrier for holes is 0.66 eV above one group's measured value. Nitrogen moves the valence edge, and this design may miss by another amount.", "quench_ps": 13.8, "partly_crystallised": false, "strongest_bragg_peak_of_the_cations": 0.28, "barriers_ev": {"electrons": 1.889, "holes": 0.463}, "r2scan_gap_at_one_k_point_ev": 1.996, "largest_force_left_ev_angstrom": 0.121, "structure_from_learned_potential": {"lattice_angstrom": [[9.567, 5.524, 0.0], [-9.567, 5.524, 0.0], [0.0, 0.0, 46.199]], "sites_fractional": [["Ga", 0.0043, 0.4998, 0.6091], ["Ga", 0.1675, 0.8333, 0.6084], ["Ga", 0.0013, 0.9982, 0.6103], ["Ga", 0.1662, 0.3316, 0.6069], ["Ga", 0.3336, 0.664, 0.6052], ["Ga", 0.3288, 0.1654, 0.6072], ["Ga", 0.5058, 0.4997, 0.6093], ["Ga", 0.6672, 0.8316, 0.6029], ["Ga", 0.4973, 0.9958, 0.6073], ["Ga", 0.6635, 0.3299, 0.6061], ["Ga", 0.8342, 0.6687, 0.6072], ["Ga", 0.8349, 0.1678, 0.6041], ["N", 0.1682, 0.6683, 0.5934], ["N", 0.3338, 0.0006, 0.594], ["N", 0.1623, 0.1636, 0.5935], ["N", 0.337, 0.497, 0.5939], ["N", 0.4984, 0.8322, 0.5923], ["N", 0.4973, 0.3314, 0.5933], ["N", 0.6659, 0.6634, 0.5925], ["N", 0.8377, 0.9996, 0.5926], ["N", 0.6634, 0.1625, 0.5927], ["N", 0.8345, 0.4984, 0.595], ["N", 0.0025, 0.835, 0.5938], ["N", 0.002, 0.3344, 0.5926], ["Ga", 0.1664, 0.6671, 0.5513], ["Ga", 0.3331, 1.0, 0.5515], ["Ga", 0.1654, 0.1657, 0.5514], ["Ga", 0.3343, 0.499, 0.5514], ["Ga", 0.4994, 0.8336, 0.5503], ["Ga", 0.4992, 0.3333, 0.5513], ["Ga", 0.6662, 0.6649, 0.5507], ["Ga", 0.8355, 0.0003, 0.5507], ["Ga", 0.6657, 0.1658, 0.5507], ["Ga", 0.8341, 0.5, 0.5519], ["Ga", 0.0006, 0.8344, 0.5517], ["Ga", 0.001, 0.3344, 0.5508], ["N", 0.0, 0.5, 0.5373], ["N", 0.1667, 0.8333, 0.5373], ["N", 0.0, 0.0, 0.5373], ["N", 0.1667, 0.3333, 0.5373], ["N", 0.3333, 0.6667, 0.5373], ["N", 0.3333, 0.1667, 0.5373], ["N", 0.5, 0.5, 0.5373], ["N", 0.6667, 0.8333, 0.5373], ["N", 0.5, 0.0, 0.5373], ["N", 0.6667, 0.3333, 0.5373], ["N", 0.8333, 0.6667, 0.5373], ["N", 0.8333, 0.1667, 0.5373], ["Ga", 0.0, 0.5, 0.4949], ["Ga", 0.1667, 0.8333, 0.4949], ["Ga", 0.0, 0.0, 0.4949], ["Ga", 0.1667, 0.3333, 0.4949], ["Ga", 0.3333, 0.6667, 0.4949], ["Ga", 0.3333, 0.1667, 0.4949], ["Ga", 0.5, 0.5, 0.4949], ["Ga", 0.6667, 0.8333, 0.4949], ["Ga", 0.5, 0.0, 0.4949], ["Ga", 0.6667, 0.3333, 0.4949], ["Ga", 0.8333, 0.6667, 0.4949], ["Ga", 0.8333, 0.1667, 0.4949], ["N", 0.1667, 0.6667, 0.481], ["N", 0.3333, 1.0, 0.481], ["N", 0.1667, 0.1667, 0.481], ["N", 0.3333, 0.5, 0.481], ["N", 0.5, 0.8333, 0.481], ["N", 0.5, 0.3333, 0.481], ["N", 0.6667, 0.6667, 0.481], ["N", 0.8333, 1.0, 0.481], ["N", 0.6667, 0.1667, 0.481], ["N", 0.8333, 0.5, 0.481], ["N", 0.0, 0.8333, 0.481], ["N", 1.0, 0.3333, 0.481], ["Ga", 0.1667, 0.6667, 0.4387], ["Ga", 0.3333, 1.0, 0.4387], ["Ga", 0.1667, 0.1667, 0.4387], ["Ga", 0.3333, 0.5, 0.4387], ["Ga", 0.5, 0.8333, 0.4387], ["Ga", 0.5, 0.3333, 0.4387], ["Ga", 0.6667, 0.6667, 0.4387], ["Ga", 0.8333, 1.0, 0.4387], ["Ga", 0.6667, 0.1667, 0.4387], ["Ga", 0.8333, 0.5, 0.4387], ["Ga", 0.0, 0.8333, 0.4387], ["Ga", 1.0, 0.3333, 0.4387], ["N", 0.0, 0.5, 0.4248], ["N", 0.1667, 0.8333, 0.4248], ["N", 0.0, 0.0, 0.4248], ["N", 0.1667, 0.3333, 0.4248], ["N", 0.3333, 0.6667, 0.4248], ["N", 0.3333, 0.1667, 0.4248], ["N", 0.5, 0.5, 0.4248], ["N", 0.6667, 0.8333, 0.4248], ["N", 0.5, 0.0, 0.4248], ["N", 0.6667, 0.3333, 0.4248], ["N", 0.8333, 0.6667, 0.4248], ["N", 0.8333, 0.1667, 0.4248], ["Ga", 0.0, 0.5, 0.3825], ["Ga", 0.1667, 0.8333, 0.3825], ["Ga", 0.0, 0.0, 0.3825], ["Ga", 0.1667, 0.3333, 0.3825], ["Ga", 0.3333, 0.6667, 0.3825], ["Ga", 0.3333, 0.1667, 0.3825], ["Ga", 0.5, 0.5, 0.3825], ["Ga", 0.6667, 0.8333, 0.3825], ["Ga", 0.5, 0.0, 0.3825], ["Ga", 0.6667, 0.3333, 0.3825], ["Ga", 0.8333, 0.6667, 0.3825], ["Ga", 0.8333, 0.1667, 0.3825], ["N", 0.1667, 0.6667, 0.3686], ["N", 0.3333, 1.0, 0.3686], ["N", 0.1667, 0.1667, 0.3686], ["N", 0.3333, 0.5, 0.3686], ["N", 0.5, 0.8333, 0.3686], ["N", 0.5, 0.3333, 0.3686], ["N", 0.6667, 0.6667, 0.3686], ["N", 0.8333, 1.0, 0.3686], ["N", 0.6667, 0.1667, 0.3686], ["N", 0.8333, 0.5, 0.3686], ["N", 0.0, 0.8333, 0.3686], ["N", 1.0, 0.3333, 0.3686], ["H", 0.3333, 1.0, 0.3465], ["H", 0.1667, 0.1667, 0.3465], ["H", 0.3333, 0.5, 0.3465], ["H", 0.5, 0.8333, 0.3465], ["H", 0.6667, 0.6667, 0.3465], ["H", 0.6667, 0.1667, 0.3465], ["H", 0.8333, 0.5, 0.3465], ["H", 0.0, 0.8333, 0.3465], ["H", 1.0, 0.3333, 0.3465], ["Ga", 0.9979, 0.5002, 0.0019], ["Ga", 0.1658, 0.8324, 0.9991], ["Ga", 0.0006, 1.0, 0.9987], ["Ga", 0.1674, 0.3392, 0.9973], ["Ga", 0.3322, 0.6663, 0.0023], ["Ga", 0.3291, 0.1633, 0.9978], ["Ga", 0.4972, 0.5015, 0.0003], ["Ga", 0.667, 0.8375, 0.0002], ["Ga", 0.499, 0.0012, 0.0008], ["Ga", 0.6618, 0.3316, 0.002], ["Ga", 0.8329, 0.6714, 0.0006], ["Ga", 0.8365, 0.171, 0.0014], ["N", 0.1643, 0.6665, 0.015], ["N", 0.3325, 0.9987, 0.0141], ["N", 0.1647, 0.1689, 0.0118], ["N", 0.3316, 0.4996, 0.015], ["N", 0.5014, 0.8358, 0.0136], ["N", 0.495, 0.3322, 0.0134], ["N", 0.6659, 0.6703, 0.0135], ["N", 0.8357, 0.0023, 0.0134], ["N", 0.6676, 0.168, 0.0144], ["N", 0.8291, 0.5017, 0.0133], ["N", 0.9993, 0.8348, 0.0139], ["N", 0.0004, 0.3352, 0.0144], ["Ga", 0.1666, 0.6673, 0.0567], ["Ga", 0.3329, 0.9999, 0.056], ["Ga", 0.1667, 0.1673, 0.055], ["Ga", 0.3325, 0.4991, 0.0565], ["Ga", 0.5004, 0.8338, 0.0564], ["Ga", 0.4982, 0.3327, 0.056], ["Ga", 0.6663, 0.667, 0.0562], ["Ga", 0.8345, 0.0002, 0.0561], ["Ga", 0.667, 0.1667, 0.0567], ["Ga", 0.833, 0.5006, 0.0565], ["Ga", 0.0006, 0.834, 0.0561], ["Ga", 0.0011, 0.3337, 0.0564], ["N", 0.0, 0.5, 0.0701], ["N", 0.1667, 0.8333, 0.0701], ["N", 0.0, 0.0, 0.0701], ["N", 0.1667, 0.3333, 0.0701], ["N", 0.3333, 0.6667, 0.0701], ["N", 0.3333, 0.1667, 0.0701], ["N", 0.5, 0.5, 0.0701], ["N", 0.6667, 0.8333, 0.0701], ["N", 0.5, 0.0, 0.0701], ["N", 0.6667, 0.3333, 0.0701], ["N", 0.8333, 0.6667, 0.0701], ["N", 0.8333, 0.1667, 0.0701], ["Ga", 0.0, 0.5, 0.1124], ["Ga", 0.1667, 0.8333, 0.1124], ["Ga", 0.0, 0.0, 0.1124], ["Ga", 0.1667, 0.3333, 0.1124], ["Ga", 0.3333, 0.6667, 0.1124], ["Ga", 0.3333, 0.1667, 0.1124], ["Ga", 0.5, 0.5, 0.1124], ["Ga", 0.6667, 0.8333, 0.1124], ["Ga", 0.5, 0.0, 0.1124], ["Ga", 0.6667, 0.3333, 0.1124], ["Ga", 0.8333, 0.6667, 0.1124], ["Ga", 0.8333, 0.1667, 0.1124], ["N", 0.1667, 0.6667, 0.1263], ["N", 0.3333, 1.0, 0.1263], ["N", 0.1667, 0.1667, 0.1263], ["N", 0.3333, 0.5, 0.1263], ["N", 0.5, 0.8333, 0.1263], ["N", 0.5, 0.3333, 0.1263], ["N", 0.6667, 0.6667, 0.1263], ["N", 0.8333, 1.0, 0.1263], ["N", 0.6667, 0.1667, 0.1263], ["N", 0.8333, 0.5, 0.1263], ["N", 0.0, 0.8333, 0.1263], ["N", 1.0, 0.3333, 0.1263], ["Ga", 0.1667, 0.6667, 0.1687], ["Ga", 0.3333, 1.0, 0.1687], ["Ga", 0.1667, 0.1667, 0.1687], ["Ga", 0.3333, 0.5, 0.1687], ["Ga", 0.5, 0.8333, 0.1687], ["Ga", 0.5, 0.3333, 0.1687], ["Ga", 0.6667, 0.6667, 0.1687], ["Ga", 0.8333, 1.0, 0.1687], ["Ga", 0.6667, 0.1667, 0.1687], ["Ga", 0.8333, 0.5, 0.1687], ["Ga", 0.0, 0.8333, 0.1687], ["Ga", 1.0, 0.3333, 0.1687], ["N", 0.0, 0.5, 0.1825], ["N", 0.1667, 0.8333, 0.1825], ["N", 0.0, 0.0, 0.1825], ["N", 0.1667, 0.3333, 0.1825], ["N", 0.3333, 0.6667, 0.1825], ["N", 0.3333, 0.1667, 0.1825], ["N", 0.5, 0.5, 0.1825], ["N", 0.6667, 0.8333, 0.1825], ["N", 0.5, 0.0, 0.1825], ["N", 0.6667, 0.3333, 0.1825], ["N", 0.8333, 0.6667, 0.1825], ["N", 0.8333, 0.1667, 0.1825], ["Ga", 0.0, 0.5, 0.2249], ["Ga", 0.1667, 0.8333, 0.2249], ["Ga", 0.0, 0.0, 0.2249], ["Ga", 0.1667, 0.3333, 0.2249], ["Ga", 0.3333, 0.6667, 0.2249], ["Ga", 0.3333, 0.1667, 0.2249], ["Ga", 0.5, 0.5, 0.2249], ["Ga", 0.6667, 0.8333, 0.2249], ["Ga", 0.5, 0.0, 0.2249], ["Ga", 0.6667, 0.3333, 0.2249], ["Ga", 0.8333, 0.6667, 0.2249], ["Ga", 0.8333, 0.1667, 0.2249], ["N", 0.1667, 0.6667, 0.2387], ["N", 0.3333, 1.0, 0.2387], ["N", 0.1667, 0.1667, 0.2387], ["N", 0.3333, 0.5, 0.2387], ["N", 0.5, 0.8333, 0.2387], ["N", 0.5, 0.3333, 0.2387], ["N", 0.6667, 0.6667, 0.2387], ["N", 0.8333, 1.0, 0.2387], ["N", 0.6667, 0.1667, 0.2387], ["N", 0.8333, 0.5, 0.2387], ["N", 0.0, 0.8333, 0.2387], ["N", 1.0, 0.3333, 0.2387], ["H", 0.3333, 1.0, 0.2608], ["H", 0.1667, 0.1667, 0.2608], ["H", 0.3333, 0.5, 0.2608], ["H", 0.5, 0.8333, 0.2608], ["H", 0.6667, 0.6667, 0.2608], ["H", 0.6667, 0.1667, 0.2608], ["H", 0.8333, 0.5, 0.2608], ["H", 0.0, 0.8333, 0.2608], ["H", 1.0, 0.3333, 0.2608], ["N", 0.1791, 0.6023, 0.9122], ["Al", 0.8172, 0.9971, 0.6573], ["N", 0.8839, 0.714, 0.6975], ["O", 0.7512, 0.0253, 0.8065], ["N", 0.0786, 0.3857, 0.8067], ["N", 0.3278, 0.128, 0.9579], ["O", 0.644, 0.4796, 0.9087], ["Al", 0.7796, 0.9119, 0.8297], ["Hf", 0.9941, 0.3307, 0.935], ["N", 0.1643, 0.372, 0.9574], ["Al", 0.3593, 0.2021, 0.7679], ["O", 0.9897, 0.9613, 0.9568], ["Al", 0.1602, 0.6565, 0.9495], ["O", 0.8163, 0.1476, 0.6436], ["Hf", 0.8565, 0.1225, 0.7195], ["O", 0.6325, 0.7638, 0.8126], ["Hf", 0.2036, 0.2967, 0.8064], ["N", 0.8038, 0.3144, 0.7969], ["Al", 0.358, 0.6194, 0.774], ["Al", 0.8578, 0.7976, 0.7295], ["Hf", 0.0201, 0.5778, 0.8864], ["O", 0.3506, 0.8132, 0.6947], ["Hf", 0.5632, 0.5686, 0.8231], ["Al", 0.686, 0.0271, 0.9448], ["N", 0.554, 0.3102, 0.7576], ["Al", 0.0276, 0.7159, 0.7667], ["Hf", 0.8737, 0.5171, 0.7096], ["O", 0.0664, 0.5782, 0.7051], ["O", 0.2603, 0.527, 0.6973], ["N", 0.1471, 0.8069, 0.9588], ["O", 0.5801, 0.6028, 0.8648], ["O", 0.6485, 0.3238, 0.9603], ["Al", 0.6213, 0.7519, 0.8861], ["Hf", 0.2273, 0.3597, 0.7234], ["N", 0.8862, 0.5319, 0.7558], ["O", 0.4985, 0.1997, 0.9088], ["Al", 0.1866, 0.9154, 0.7324], ["O", 0.1685, 0.8533, 0.6482], ["Al", 0.1852, 0.4991, 0.662], ["O", 0.2261, 0.9374, 0.8507], ["O", 0.3056, 0.1744, 0.6469], ["O", 0.8422, 0.701, 0.646], ["O", 0.7937, 0.8189, 0.9058], ["O", 0.2739, 0.1348, 0.8012], ["O", 0.4781, 0.9669, 0.6487], ["O", 0.1013, 0.0172, 0.8964], ["O", 0.9158, 0.8811, 0.8443], ["O", 0.3771, 0.2359, 0.8674], ["Hf", 0.2371, 0.563, 0.8332], ["Hf", 0.1804, 0.2365, 0.878], ["Al", 0.3475, 0.7546, 0.8982], ["O", 0.1753, 0.9395, 0.6956], ["Hf", 0.3483, 0.5204, 0.9369], ["O", 0.8308, 0.9385, 0.7271], ["Hf", 0.9931, 0.4092, 0.7693], ["O", 0.5506, 0.4972, 0.6486], ["Al", 0.4987, 0.1611, 0.9457], ["O", 0.104, 0.1426, 0.8375], ["O", 0.3389, 0.0591, 0.7469], ["O", 0.6683, 0.8481, 0.6426], ["O", 0.3306, 0.9087, 0.9057], ["O", 0.4889, 0.5217, 0.9612], ["O", 0.4395, 0.4856, 0.7328], ["O", 0.5408, 0.0342, 0.9603], ["O", 0.8792, 0.4279, 0.9111], ["Al", 0.5886, 0.4646, 0.7351], ["O", 0.699, 0.0003, 0.6864], ["N", 0.6487, 0.4547, 0.6986], ["Al", 0.7089, 0.0804, 0.8725], ["O", 0.0425, 0.2593, 0.9009], ["N", 0.9291, 0.2186, 0.757], ["O", 0.0477, 0.2102, 0.6999], ["O", 0.0328, 0.5178, 0.8465], ["Al", 0.7215, 0.4095, 0.7818], ["O", 0.4442, 0.7263, 0.7436], ["Hf", 0.7731, 0.4942, 0.9368], ["O", 0.6895, 0.0692, 0.9095], ["Hf", 0.1185, 0.9616, 0.822], ["O", 0.6427, 0.0953, 0.7494], ["N", 0.3573, 0.7358, 0.859], ["O", 0.0603, 0.7874, 0.801], ["Hf", 0.4997, 0.7979, 0.6705], ["N", 0.9936, 0.0057, 0.6538], ["O", 0.2468, 0.4038, 0.8516], ["Al", 0.5502, 0.671, 0.7281], ["O", 0.1737, 0.3384, 0.6477], ["O", 0.6276, 0.2869, 0.6453], ["O", 0.1871, 0.763, 0.746], ["O", 0.3458, 0.6492, 0.6456], ["O", 0.1997, 0.5169, 0.7518], ["N", 0.4867, 0.1291, 0.6939], ["Al", 0.4807, 0.3483, 0.8968], ["O", 0.691, 0.6569, 0.744], ["Al", 0.3233, 0.9466, 0.6753], ["Hf", 0.3913, 0.0559, 0.8747], ["Hf", 0.6688, 0.1668, 0.6719], ["O", 0.3418, 0.375, 0.9075], ["O", 0.8063, 0.2902, 0.7012], ["O", 0.992, 0.5058, 0.961], ["Hf", 0.4817, 0.307, 0.6733], ["O", 0.2386, 0.2662, 0.7615], ["O", 0.8091, 0.673, 0.9586], ["O", 0.8403, 0.2296, 0.8575], ["Al", 0.9458, 0.863, 0.8827], ["O", 0.9736, 0.7241, 0.8923], ["O", 0.3003, 0.2747, 0.6944], ["O", 0.678, 0.5001, 0.8066], ["O", 0.3477, 0.7234, 0.8021], ["N", 0.6726, 0.9032, 0.861], ["O", 0.8411, 0.174, 0.96], ["Al", 0.915, 0.3414, 0.8294], ["O", 0.0428, 0.5007, 0.6469], ["O", 0.4784, 0.7127, 0.9105], ["N", 0.3731, 0.5, 0.802], ["O", 0.6987, 0.8785, 0.9588], ["O", 0.0178, 0.8569, 0.749], ["O", 0.593, 0.7007, 0.6909], ["Al", 0.1542, 0.1846, 0.6674], ["Al", 0.013, 0.8386, 0.669], ["Al", 0.5239, 0.1438, 0.7346], ["O", 0.5413, 0.0474, 0.8525], ["Al", 0.76, 0.1417, 0.7797], ["O", 0.317, 0.6673, 0.9626], ["Hf", 0.5065, 0.8627, 0.8319], ["Al", 0.2385, 0.6626, 0.7206], ["Hf", 0.1681, 0.9709, 0.9372], ["Al", 0.7038, 0.6202, 0.6743], ["Al", 0.8192, 0.8304, 0.9441]]}, "structure_after_r2scan": {"lattice_angstrom": [[9.567, 5.524, 0.0], [-9.567, 5.524, 0.0], [0.0, 0.0, 46.199]], "sites_fractional": [["Ga", 0.005, 0.5002, 0.6094], ["Ga", 0.1678, 0.8335, 0.6086], ["Ga", 0.0015, 0.9982, 0.6105], ["Ga", 0.1667, 0.3317, 0.6071], ["Ga", 0.3342, 0.664, 0.6054], ["Ga", 0.3292, 0.1655, 0.6073], ["Ga", 0.5066, 0.4999, 0.6094], ["Ga", 0.6672, 0.8317, 0.6033], ["Ga", 0.4975, 0.9959, 0.6076], ["Ga", 0.6637, 0.3295, 0.6064], ["Ga", 0.8345, 0.6688, 0.6075], ["Ga", 0.8348, 0.168, 0.6044], ["N", 0.1689, 0.6687, 0.5936], ["N", 0.3342, 0.0006, 0.5941], ["N", 0.1627, 0.1639, 0.5936], ["N", 0.3374, 0.497, 0.5939], ["N", 0.4987, 0.8323, 0.5925], ["N", 0.4981, 0.3316, 0.5935], ["N", 0.6666, 0.664, 0.5927], ["N", 0.8377, 0.9997, 0.5929], ["N", 0.6636, 0.1624, 0.5929], ["N", 0.8348, 0.4985, 0.5952], ["N", 0.0028, 0.8351, 0.5939], ["N", 0.0023, 0.3343, 0.5928], ["Ga", 0.1664, 0.6673, 0.5515], ["Ga", 0.3332, 0.0, 0.5517], ["Ga", 0.1653, 0.1658, 0.5515], ["Ga", 0.3344, 0.4991, 0.5515], ["Ga", 0.4993, 0.8336, 0.5505], ["Ga", 0.4993, 0.3333, 0.5514], ["Ga", 0.6663, 0.6651, 0.5509], ["Ga", 0.8356, 0.0004, 0.5509], ["Ga", 0.6656, 0.1658, 0.5509], ["Ga", 0.8342, 0.5001, 0.5521], ["Ga", 0.0008, 0.8345, 0.5518], ["Ga", 0.001, 0.3344, 0.551], ["N", 0.0, 0.5, 0.5373], ["N", 0.1667, 0.8333, 0.5373], ["N", 0.0, 0.0, 0.5373], ["N", 0.1667, 0.3333, 0.5373], ["N", 0.3333, 0.6667, 0.5373], ["N", 0.3333, 0.1667, 0.5373], ["N", 0.5, 0.5, 0.5373], ["N", 0.6667, 0.8333, 0.5373], ["N", 0.5, 0.0, 0.5373], ["N", 0.6667, 0.3333, 0.5373], ["N", 0.8333, 0.6667, 0.5373], ["N", 0.8333, 0.1667, 0.5373], ["Ga", 0.0, 0.5, 0.4949], ["Ga", 0.1667, 0.8333, 0.4949], ["Ga", 0.0, 0.0, 0.4949], ["Ga", 0.1667, 0.3333, 0.4949], ["Ga", 0.3333, 0.6667, 0.4949], ["Ga", 0.3333, 0.1667, 0.4949], ["Ga", 0.5, 0.5, 0.4949], ["Ga", 0.6667, 0.8333, 0.4949], ["Ga", 0.5, 0.0, 0.4949], ["Ga", 0.6667, 0.3333, 0.4949], ["Ga", 0.8333, 0.6667, 0.4949], ["Ga", 0.8333, 0.1667, 0.4949], ["N", 0.1667, 0.6667, 0.481], ["N", 0.3333, 1.0, 0.481], ["N", 0.1667, 0.1667, 0.481], ["N", 0.3333, 0.5, 0.481], ["N", 0.5, 0.8333, 0.481], ["N", 0.5, 0.3333, 0.481], ["N", 0.6667, 0.6667, 0.481], ["N", 0.8333, 1.0, 0.481], ["N", 0.6667, 0.1667, 0.481], ["N", 0.8333, 0.5, 0.481], ["N", 0.0, 0.8333, 0.481], ["N", 1.0, 0.3333, 0.481], ["Ga", 0.1667, 0.6667, 0.4387], ["Ga", 0.3333, 1.0, 0.4387], ["Ga", 0.1667, 0.1667, 0.4387], ["Ga", 0.3333, 0.5, 0.4387], ["Ga", 0.5, 0.8333, 0.4387], ["Ga", 0.5, 0.3333, 0.4387], ["Ga", 0.6667, 0.6667, 0.4387], ["Ga", 0.8333, 1.0, 0.4387], ["Ga", 0.6667, 0.1667, 0.4387], ["Ga", 0.8333, 0.5, 0.4387], ["Ga", 0.0, 0.8333, 0.4387], ["Ga", 1.0, 0.3333, 0.4387], ["N", 0.0, 0.5, 0.4248], ["N", 0.1667, 0.8333, 0.4248], ["N", 0.0, 0.0, 0.4248], ["N", 0.1667, 0.3333, 0.4248], ["N", 0.3333, 0.6667, 0.4248], ["N", 0.3333, 0.1667, 0.4248], ["N", 0.5, 0.5, 0.4248], ["N", 0.6667, 0.8333, 0.4248], ["N", 0.5, 0.0, 0.4248], ["N", 0.6667, 0.3333, 0.4248], ["N", 0.8333, 0.6667, 0.4248], ["N", 0.8333, 0.1667, 0.4248], ["Ga", 0.0, 0.5, 0.3825], ["Ga", 0.1667, 0.8333, 0.3825], ["Ga", 0.0, 0.0, 0.3825], ["Ga", 0.1667, 0.3333, 0.3825], ["Ga", 0.3333, 0.6667, 0.3825], ["Ga", 0.3333, 0.1667, 0.3825], ["Ga", 0.5, 0.5, 0.3825], ["Ga", 0.6667, 0.8333, 0.3825], ["Ga", 0.5, 0.0, 0.3825], ["Ga", 0.6667, 0.3333, 0.3825], ["Ga", 0.8333, 0.6667, 0.3825], ["Ga", 0.8333, 0.1667, 0.3825], ["N", 0.1667, 0.6667, 0.3686], ["N", 0.3333, 1.0, 0.3686], ["N", 0.1667, 0.1667, 0.3686], ["N", 0.3333, 0.5, 0.3686], ["N", 0.5, 0.8333, 0.3686], ["N", 0.5, 0.3333, 0.3686], ["N", 0.6667, 0.6667, 0.3686], ["N", 0.8333, 1.0, 0.3686], ["N", 0.6667, 0.1667, 0.3686], ["N", 0.8333, 0.5, 0.3686], ["N", 0.0, 0.8333, 0.3686], ["N", 1.0, 0.3333, 0.3686], ["H", 0.3333, 1.0, 0.3465], ["H", 0.1667, 0.1667, 0.3465], ["H", 0.3333, 0.5, 0.3465], ["H", 0.5, 0.8333, 0.3465], ["H", 0.6667, 0.6667, 0.3465], ["H", 0.6667, 0.1667, 0.3465], ["H", 0.8333, 0.5, 0.3465], ["H", 0.0, 0.8333, 0.3465], ["H", 1.0, 0.3333, 0.3465], ["Ga", 0.9977, 0.4998, 0.002], ["Ga", 0.1657, 0.8319, 0.9993], ["Ga", 0.002, 0.9998, 0.998], ["Ga", 0.1673, 0.3397, 0.9969], ["Ga", 0.3326, 0.6661, 0.0022], ["Ga", 0.3293, 0.1623, 0.9975], ["Ga", 0.4975, 0.5019, 0.0003], ["Ga", 0.6678, 0.8374, 0.0002], ["Ga", 0.4993, 0.0012, 0.0007], ["Ga", 0.6625, 0.3317, 0.002], ["Ga", 0.8336, 0.6717, 0.0006], ["Ga", 0.8371, 0.1707, 0.0014], ["N", 0.1645, 0.6657, 0.0151], ["N", 0.3331, 0.9983, 0.0143], ["N", 0.1652, 0.1687, 0.0116], ["N", 0.3321, 0.4996, 0.0149], ["N", 0.5022, 0.8361, 0.0136], ["N", 0.4956, 0.3323, 0.0133], ["N", 0.6665, 0.6705, 0.0137], ["N", 0.8369, 0.0024, 0.0134], ["N", 0.6682, 0.1681, 0.0145], ["N", 0.8295, 0.502, 0.0135], ["N", 0.9997, 0.8351, 0.014], ["N", 0.0003, 0.3351, 0.0145], ["Ga", 0.1665, 0.6672, 0.0566], ["Ga", 0.333, 0.9998, 0.056], ["Ga", 0.1665, 0.1672, 0.0548], ["Ga", 0.3324, 0.499, 0.0563], ["Ga", 0.5004, 0.8339, 0.0563], ["Ga", 0.4981, 0.3326, 0.0558], ["Ga", 0.6663, 0.6671, 0.0561], ["Ga", 0.8348, 0.0003, 0.056], ["Ga", 0.6669, 0.1666, 0.0566], ["Ga", 0.833, 0.5006, 0.0564], ["Ga", 0.0005, 0.8342, 0.056], ["Ga", 0.0011, 0.3336, 0.0563], ["N", 0.0, 0.5, 0.0701], ["N", 0.1667, 0.8333, 0.0701], ["N", 0.0, 0.0, 0.0701], ["N", 0.1667, 0.3333, 0.0701], ["N", 0.3333, 0.6667, 0.0701], ["N", 0.3333, 0.1667, 0.0701], ["N", 0.5, 0.5, 0.0701], ["N", 0.6667, 0.8333, 0.0701], ["N", 0.5, 0.0, 0.0701], ["N", 0.6667, 0.3333, 0.0701], ["N", 0.8333, 0.6667, 0.0701], ["N", 0.8333, 0.1667, 0.0701], ["Ga", 0.0, 0.5, 0.1124], ["Ga", 0.1667, 0.8333, 0.1124], ["Ga", 0.0, 0.0, 0.1124], ["Ga", 0.1667, 0.3333, 0.1124], ["Ga", 0.3333, 0.6667, 0.1124], ["Ga", 0.3333, 0.1667, 0.1124], ["Ga", 0.5, 0.5, 0.1124], ["Ga", 0.6667, 0.8333, 0.1124], ["Ga", 0.5, 0.0, 0.1124], ["Ga", 0.6667, 0.3333, 0.1124], ["Ga", 0.8333, 0.6667, 0.1124], ["Ga", 0.8333, 0.1667, 0.1124], ["N", 0.1667, 0.6667, 0.1263], ["N", 0.3333, 1.0, 0.1263], ["N", 0.1667, 0.1667, 0.1263], ["N", 0.3333, 0.5, 0.1263], ["N", 0.5, 0.8333, 0.1263], ["N", 0.5, 0.3333, 0.1263], ["N", 0.6667, 0.6667, 0.1263], ["N", 0.8333, 1.0, 0.1263], ["N", 0.6667, 0.1667, 0.1263], ["N", 0.8333, 0.5, 0.1263], ["N", 0.0, 0.8333, 0.1263], ["N", 1.0, 0.3333, 0.1263], ["Ga", 0.1667, 0.6667, 0.1687], ["Ga", 0.3333, 1.0, 0.1687], ["Ga", 0.1667, 0.1667, 0.1687], ["Ga", 0.3333, 0.5, 0.1687], ["Ga", 0.5, 0.8333, 0.1687], ["Ga", 0.5, 0.3333, 0.1687], ["Ga", 0.6667, 0.6667, 0.1687], ["Ga", 0.8333, 1.0, 0.1687], ["Ga", 0.6667, 0.1667, 0.1687], ["Ga", 0.8333, 0.5, 0.1687], ["Ga", 0.0, 0.8333, 0.1687], ["Ga", 1.0, 0.3333, 0.1687], ["N", 0.0, 0.5, 0.1825], ["N", 0.1667, 0.8333, 0.1825], ["N", 0.0, 0.0, 0.1825], ["N", 0.1667, 0.3333, 0.1825], ["N", 0.3333, 0.6667, 0.1825], ["N", 0.3333, 0.1667, 0.1825], ["N", 0.5, 0.5, 0.1825], ["N", 0.6667, 0.8333, 0.1825], ["N", 0.5, 0.0, 0.1825], ["N", 0.6667, 0.3333, 0.1825], ["N", 0.8333, 0.6667, 0.1825], ["N", 0.8333, 0.1667, 0.1825], ["Ga", 0.0, 0.5, 0.2249], ["Ga", 0.1667, 0.8333, 0.2249], ["Ga", 0.0, 0.0, 0.2249], ["Ga", 0.1667, 0.3333, 0.2249], ["Ga", 0.3333, 0.6667, 0.2249], ["Ga", 0.3333, 0.1667, 0.2249], ["Ga", 0.5, 0.5, 0.2249], ["Ga", 0.6667, 0.8333, 0.2249], ["Ga", 0.5, 0.0, 0.2249], ["Ga", 0.6667, 0.3333, 0.2249], ["Ga", 0.8333, 0.6667, 0.2249], ["Ga", 0.8333, 0.1667, 0.2249], ["N", 0.1667, 0.6667, 0.2387], ["N", 0.3333, 1.0, 0.2387], ["N", 0.1667, 0.1667, 0.2387], ["N", 0.3333, 0.5, 0.2387], ["N", 0.5, 0.8333, 0.2387], ["N", 0.5, 0.3333, 0.2387], ["N", 0.6667, 0.6667, 0.2387], ["N", 0.8333, 1.0, 0.2387], ["N", 0.6667, 0.1667, 0.2387], ["N", 0.8333, 0.5, 0.2387], ["N", 0.0, 0.8333, 0.2387], ["N", 1.0, 0.3333, 0.2387], ["H", 0.3333, 1.0, 0.2608], ["H", 0.1667, 0.1667, 0.2608], ["H", 0.3333, 0.5, 0.2608], ["H", 0.5, 0.8333, 0.2608], ["H", 0.6667, 0.6667, 0.2608], ["H", 0.6667, 0.1667, 0.2608], ["H", 0.8333, 0.5, 0.2608], ["H", 0.0, 0.8333, 0.2608], ["H", 1.0, 0.3333, 0.2608], ["N", 0.1762, 0.6001, 0.9126], ["Al", 0.817, 0.9975, 0.6577], ["N", 0.8827, 0.7116, 0.6979], ["O", 0.7355, 0.0144, 0.8071], ["N", 0.0736, 0.3823, 0.8073], ["N", 0.3286, 0.124, 0.9578], ["O", 0.6445, 0.4784, 0.9096], ["Al", 0.7727, 0.9055, 0.8302], ["Hf", 0.9925, 0.3297, 0.9344], ["N", 0.1625, 0.3713, 0.9572], ["Al", 0.3561, 0.2002, 0.7681], ["O", 0.993, 0.9596, 0.9568], ["Al", 0.1579, 0.6534, 0.9497], ["O", 0.8153, 0.1474, 0.6439], ["Hf", 0.8574, 0.1208, 0.7199], ["O", 0.6254, 0.7544, 0.8142], ["Hf", 0.198, 0.293, 0.8063], ["N", 0.7982, 0.3096, 0.7977], ["Al", 0.3534, 0.6139, 0.7741], ["Al", 0.8563, 0.7948, 0.7298], ["Hf", 0.0188, 0.5782, 0.8863], ["O", 0.3488, 0.8126, 0.6949], ["Hf", 0.5555, 0.56, 0.8244], ["Al", 0.6873, 0.0266, 0.9448], ["N", 0.5508, 0.3085, 0.758], ["Al", 0.0249, 0.7124, 0.7673], ["Hf", 0.8725, 0.5146, 0.7102], ["O", 0.0653, 0.5766, 0.7067], ["O", 0.2606, 0.5273, 0.6976], ["N", 0.1456, 0.804, 0.9593], ["O", 0.5739, 0.5948, 0.8663], ["O", 0.6502, 0.3245, 0.9605], ["Al", 0.6187, 0.7477, 0.8867], ["Hf", 0.2279, 0.3598, 0.7235], ["N", 0.8828, 0.528, 0.7567], ["O", 0.4985, 0.2007, 0.9088], ["Al", 0.1837, 0.9118, 0.733], ["O", 0.1684, 0.8538, 0.6485], ["Al", 0.1879, 0.5001, 0.6621], ["O", 0.2262, 0.9398, 0.851], ["O", 0.3057, 0.174, 0.6469], ["O", 0.8429, 0.701, 0.6463], ["O", 0.7922, 0.8165, 0.9061], ["O", 0.27, 0.1299, 0.8012], ["O", 0.4788, 0.9668, 0.649], ["O", 0.0992, 0.0169, 0.8965], ["O", 0.9122, 0.8784, 0.8448], ["O", 0.3795, 0.2375, 0.8671], ["Hf", 0.2335, 0.5598, 0.8331], ["Hf", 0.18, 0.2347, 0.8779], ["Al", 0.343, 0.7534, 0.8982], ["O", 0.1732, 0.937, 0.6961], ["Hf", 0.3477, 0.5189, 0.9366], ["O", 0.8327, 0.9373, 0.7269], ["Hf", 0.9869, 0.4028, 0.7696], ["O", 0.5518, 0.497, 0.6487], ["Al", 0.5018, 0.1625, 0.9454], ["O", 0.1011, 0.1399, 0.8377], ["O", 0.3353, 0.0571, 0.7472], ["O", 0.668, 0.8487, 0.643], ["O", 0.323, 0.9094, 0.9063], ["O", 0.4881, 0.5232, 0.9614], ["O", 0.4385, 0.4839, 0.7334], ["O", 0.5428, 0.0348, 0.9605], ["O", 0.8791, 0.4282, 0.911], ["Al", 0.5879, 0.4635, 0.7355], ["O", 0.6983, 0.0001, 0.6871], ["N", 0.6473, 0.4538, 0.6989], ["Al", 0.7056, 0.0757, 0.8726], ["O", 0.0433, 0.2586, 0.901], ["N", 0.9199, 0.2102, 0.7582], ["O", 0.0486, 0.211, 0.7006], ["O", 0.0284, 0.5135, 0.8472], ["Al", 0.7175, 0.4062, 0.7825], ["O", 0.4358, 0.7199, 0.7432], ["Hf", 0.7757, 0.4948, 0.9371], ["O", 0.6914, 0.0706, 0.9098], ["Hf", 0.1158, 0.9589, 0.8221], ["O", 0.6335, 0.0909, 0.7505], ["N", 0.3507, 0.7343, 0.859], ["O", 0.0577, 0.7837, 0.8018], ["Hf", 0.4995, 0.799, 0.671], ["N", 0.9937, 0.0067, 0.6541], ["O", 0.2453, 0.4015, 0.8518], ["Al", 0.5474, 0.6688, 0.7283], ["O", 0.1744, 0.3384, 0.6479], ["O", 0.6289, 0.2866, 0.6456], ["O", 0.1858, 0.761, 0.7469], ["O", 0.3478, 0.6495, 0.6458], ["O", 0.1946, 0.5098, 0.7525], ["N", 0.4851, 0.1276, 0.6941], ["Al", 0.482, 0.3505, 0.8965], ["O", 0.6889, 0.6564, 0.7442], ["Al", 0.3223, 0.9471, 0.6758], ["Hf", 0.392, 0.0578, 0.8746], ["Hf", 0.6684, 0.1662, 0.6724], ["O", 0.3415, 0.3733, 0.9078], ["O", 0.8054, 0.2892, 0.702], ["O", 0.9887, 0.5041, 0.9613], ["Hf", 0.4825, 0.3077, 0.6734], ["O", 0.2364, 0.2648, 0.7616], ["O", 0.8087, 0.6726, 0.9591], ["O", 0.8384, 0.2234, 0.8576], ["Al", 0.9446, 0.8627, 0.883], ["O", 0.9757, 0.7264, 0.8936], ["O", 0.3015, 0.2754, 0.6944], ["O", 0.6717, 0.4945, 0.8075], ["O", 0.3448, 0.7199, 0.8021], ["N", 0.6674, 0.8973, 0.8618], ["O", 0.8416, 0.1741, 0.9602], ["Al", 0.9116, 0.338, 0.8299], ["O", 0.0453, 0.5022, 0.6472], ["O", 0.4749, 0.712, 0.9107], ["N", 0.3678, 0.4968, 0.8026], ["O", 0.7017, 0.8794, 0.9591], ["O", 0.0153, 0.8535, 0.7496], ["O", 0.5914, 0.7001, 0.6912], ["Al", 0.1562, 0.1847, 0.6674], ["Al", 0.0125, 0.8373, 0.6694], ["Al", 0.5196, 0.1425, 0.735], ["O", 0.5402, 0.0447, 0.8531], ["Al", 0.751, 0.1357, 0.7804], ["O", 0.3153, 0.6651, 0.9628], ["Hf", 0.5023, 0.8588, 0.8316], ["Al", 0.2401, 0.6632, 0.7213], ["Hf", 0.1757, 0.9659, 0.9358], ["Al", 0.7045, 0.6192, 0.6747], ["Al", 0.8221, 0.831, 0.9441]]}, "definitions": "The barrier for holes is the channel's valence edge less the insulator's, and that for electrons is the insulator's conduction edge less the channel's. By our own rule, the glass's valence edge passes over one filled level for every 20 anions, which in oxides usually puts it 0.2 to 0.7 eV under the highest, and with nitrogen can put it further. Its conduction edge passes over up to as many empty levels that are spread over fewer than ten atoms.", "run_times": ["r²SCAN and HSE06 on the channel's crystal (4 atoms): 11 s on 16 vCPUs (Intel Xeon).", "melt, quench and vibrations of the glass with PET-MAD, 6 runs (115 atoms): 997 to 3,422 s each on 4 vCPUs (AMD EPYC, Intel Xeon).", "r²SCAN relaxation of the glass in the DFT code, 6 runs (115 atoms): 173 to 514 s each on 16 vCPUs (AMD EPYC, Intel Xeon).", "levels of the glass in the DFT code, once with HSE06 and twice with dielectric-dependent PBE0, 6 runs (115 atoms): 279 to 672 s each on 16 vCPUs (AMD EPYC, Intel Xeon).", "melt and quench of the insulator on the channel with PET-MAD, 10 runs (296 atoms): 812 to 3,243 s each on 16 vCPUs (AMD EPYC, Intel Xeon).", "r²SCAN relaxation of the stack in the DFT code, 10 runs (386 atoms): 370 to 688 s each on 16 vCPUs (AMD EPYC, Intel Xeon)."]}